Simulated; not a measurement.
{"formula": "HfO2", "space_group": "Pnma", "property": "doping limits", "method": {"name": "r²SCAN supercells of the charged native defects, at one k-point, corrected for their size, and set against HSE06's band edges", "program": "VASP 6.6.1, with our DFT code for the band edges and the permittivity, and pydefect 0.10.1 for the correction", "known_error": "Where two crystals' limits differed by 0.75 eV or more, the one with the lower value had reached the higher measured carrier density in 26 of 26 p-type pairs, mostly against three oxides, and 36 of 47 n-type ones, and in wide gaps the limits can be too hopeful by 0.7 eV or more."}, "notes": ["The limits are from vacancies of Hf and O; interstitial Hf and O; the antisites O on Hf and Hf on O. Net charges are in brackets, with any spin. With its electrons paired, each is taken at its usual charges, or, if it has none, at growing charges of both signs, up to one that is too great for it, and beyond 4 only as far as its ions' full charges lead. Unpaired electrons are tried where one of those states has a level for them. A listed state needn't be the defect's stable one anywhere in the gap, and at a high charge may include carriers that the host traps beside it. The supercell has 96 atoms, and its images lie 10.8 Å apart. There, at one mean-value k-point, away from Γ, VASP relaxed 47 defect structures with PBEsol, and then, with r²SCAN, each defect's best at each charge that it held. A relaxation stops, often at its first step in the second functional, once it is predicted to gain under 4 meV more in the first or 8 meV in the second, and that gain is counted. One that runs out of steps may have up to 50 meV left. The size correction (after Kumagai and Oba) uses a static permittivity of 25 to 27 by axis.", "A limit is the Fermi level at which the first of these native defects costs nothing, and says nothing of whether a dopant dissolves or is shallow.", "The remaining notes are on the crystal's structure and ground state.", "The gap in r²SCAN is typically 20 to 30% too narrow, by our tests."], "structure": {"cell": {"a": 5.541, "b": 3.317, "c": 6.468}, "sites": [["Hf", "4c", 0.2479, 0.25, 0.109], ["O", "4c", 0.3602, 0.25, 0.4244], ["O", "4c", 0.4775, 0.25, 0.8404]], "relaxed_in": "r²SCAN", "starting_structure": "a calculated one from the Materials Project"}, "values": {"host_band_gap_eV": 4.98, "p_type_limit_above_valence_band_eV": 1.22, "n_type_limit_below_conduction_band_eV": -0.32, "growth_for_these_limits": "the best for each doping"}, "ground_state": {"method": "r²SCAN", "program": "our DFT code", "energy_above_hull_meV_per_atom": 116, "magnetic_order": "none"}, "notes_on_the_results": {"notes": ["Aligned by the mean electrostatic potential, HSE06's valence-band top lies 0.70 eV below r²SCAN's, and its conduction-band bottom 0.35 eV above r²SCAN's, whose gap is 3.93 eV with the supercell's settings. These values leave out spin–orbit coupling, which narrows the ground state's gap by 0.05 eV. HSE06 can make a gap this wide too narrow, and both limits too hopeful. In our tests the limits were up to 0.7 eV too hopeful in main-group oxides and nitrides, and the gaps fell shortest in salts, while those of titanates and a tantalate were about right. The chemical potentials are bounded by the crystal's competing phases, calculated in our DFT code with r²SCAN at 0 K, and by O₂ at 1000 K and 1 bar, with free energies from CODATA and the NIST-JANAF tables. Any lower form of its own formula is ignored.", "p-type limit: 1.22 eV, counted from the valence-band top into the gap. With the Fermi level there, the O vacancy (2+) costs nothing. This is in the growth that favours p-type doping most, with chemical potentials, counted from the elements at 0 K, of −8.86 eV for Hf and −1.10 eV for O, in equilibrium with O₂ gas at 1000 K and 1 bar.", "In that growth, with the Fermi level at the valence-band top, the formation energies, in the order in which the donors would pin it, are −2.44 eV for the O vacancy (2+), −1.04 eV for Hf on O (6+), 2.11 eV for Hf on O (5+, spin 1/2), 4.51 eV for interstitial Hf (4+), 1.20 eV for the O vacancy (+, spin 1/2), 6.10 eV for Hf on O (4+), 7.62 eV for interstitial Hf (3+, spin 1/2), 9.51 eV for Hf on O (3+, spin 1/2) and 13.40 eV for Hf on O (2+). Around the O vacancy (2+), its 5 nearest Hf (at first 2.15 to 2.56 Å away) move about 0.15 Å outwards, and its 5 nearest O (at first 2.55 to 2.61 Å away) move by 0.1 to 0.3 Å inwards.", "n-type limit: −0.32 eV, counted from the conduction-band bottom into the gap, and so inside the band. Only with the Fermi level there would the Hf vacancy (4−) cost nothing. In a gap this wide, the error in that edge leaves it open whether n-type doping is hindered. This is in the growth that favours n-type doping most, with chemical potentials, counted from the elements at 0 K, of −0.12 eV for Hf and −5.47 eV for O, in equilibrium with solid Hf₃O (structure by analogy). The limit depends on how stable solid Hf₃O really is, for which only a predicted structure was used.", "In that growth, with the Fermi level at the conduction-band bottom, the formation energies, in the order in which the acceptors would pin it, are 1.29 eV for the Hf vacancy (4−), 5.40 eV for O on Hf (6−), 4.34 eV for the Hf vacancy (3−, spin 1/2), 7.64 eV for O on Hf (5−, spin 1/2), 4.73 eV for interstitial O (2−), 9.83 eV for O on Hf (4−), 11.12 eV for O on Hf (3−, spin 1/2), 6.51 eV for interstitial O (−, spin 1/2), 13.69 eV for O on Hf (2−) and 17.43 eV for O on Hf (−, spin 1/2). Around the Hf vacancy (4−), its 9 nearest O (at first 2.13 to 2.56 Å away) move by 0.1 to 0.3 Å outwards.", "O on Hf (2+) and O on Hf (+) are left out, since each doesn't hold that charge here, and takes electrons from the valence band or from distant atoms. Hf on O (2−) and Hf on O (−) are left out, since each doesn't hold that charge here, and gives electrons to the conduction band or to distant atoms. Whether a defect holds a charge was tested only in PBEsol or r²SCAN, so a state that is left out might be held with the Fermi level between r²SCAN's band edge and HSE06's. The n-type limit lies beyond r²SCAN's own band edge, so such a state could pin the Fermi level sooner.", "The remaining notes are on the crystal's structure and ground state.", "The crystal lies 116 meV per atom above another structure of this formula, a measured one (COD 1528988) in space group P2_1/c."]}, "run_times": {"this_property": ["Our DFT code, r²SCAN single point (12 atoms, 72 k-points): 4 s on 4 vCPUs (Intel Xeon 6975P-C).", "Our DFT code, HSE06 single point (12 atoms, 54 k-points): 21 s on 16 vCPUs (AMD EPYC).", "Our DFT code, r²SCAN single point with band energies (12 atoms, 250 k-points, bands at 4 k-points): 8 s on 4 vCPUs (AMD EPYC 9R45).", "Our DFT code, r²SCAN DFPT Γ-point phonons, permittivity and Born charges with their ground state (12 atoms, 72 k-points, further k-points of its own for the field's response): 21 s on 16 vCPUs (AMD EPYC).", "pydefect, finite-size charge corrections, 66 runs: 1 to 4 s each on 4 vCPUs, summing to 2.4 min.", "Its runs, timed or not, include those on the perfect crystal, and any on an element, but not those behind its hull of competing phases."]}}